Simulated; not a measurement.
{"formula": "ThMn2", "space_group": "P6_3/mmc", "property": "optical response and colour of a metal", "method": {"name": "r²SCAN", "program": "dft", "known_error": "In our tests on 21 metals, its reflectance near 633 nm missed the measured one by 4 percentage points in the median, but by 19 to 28 in copper, TiN and AuAl₂, and in an earlier test by 38 in VN."}, "notes": ["The spectrum is that of independent particles, without local fields or spin–orbit coupling. The free electrons' damping isn't calculated, but taken as 0.1 eV. The transitions between bands are smeared by 0.1 eV, and their lifetimes, which would smooth peaks and dips, are left out.", "A reflectance is a flat surface's at normal incidence, and the colour is that of its mirror reflection in daylight. They and ε are means over polarisations. The film is free-standing and has that mean ε, and the sunlight is AM1.5G. The sphere is far smaller than the wavelength, and a value for a range is a mean over photon energy.", "These are the figures of the magnetic order that is given, and can change much with that order. The plasma energy and colour can be far off if the moments are false. Its magnetic order, with its orbitals, has less symmetry than the structure, and so adds to any difference between polarisations. Domains, or warmth, would average that part out.", "The lowest plasmon is taken as the first energy at which ε₁ rises through zero with an ε₂ under 2, or under 5 if that zero is sharp. The strongest peak of energy loss can lie far higher. Over 8 eV ε₁ often grazes zero, so the plasmon can be many eV wide, and another zero could have counted. Its energy hasn't been tested against measurement.", "The remaining notes are on the crystal's structure and ground state.", "A non-collinear magnetic order, of which none was calculated, may be lower.", "r²SCAN can give a metal moments that are too large, or that the real one lacks, and can choose the wrong order.", "r²SCAN's large moments on Mn made several metals' volumes over 5% too large in our tests."], "caution": "The crystal's structure or ground state is in some doubt; see the notes after the results.", "structure": {"cell": {"a": 5.569, "c": 9.137}, "sites": [["Th", "4f", "1/3", "2/3", 0.0636], ["Mn", "2a", 0, 0, 0], ["Mn", "6h", 0.8334, 0.6668, 0.25]], "relaxed_in": "r²SCAN", "starting_structure": "a calculated one from the Materials Project"}, "values": {"unscreened_plasma_energy_of_free_electrons_eV": 2.67, "least_unscreened_plasma_energy_over_polarisations_eV": 2.54, "polarisation_of_plasmon_and_onset": "along c", "lowest_plasmon_eV": 13.96, "interband_onset_eV": null, "reflectance_percent": {"450 nm": 62, "550 nm": 63, "633 nm": 64, "650 nm": 64}, "permittivity_at_633_nm": {"ε1": -7.6, "ε2": 27}, "interband_ε2": {"0.5 eV": 90, "0.75 eV": 72, "1 eV": 54, "1.25 eV": 46, "1.5 eV": 39, "2 eV": 26, "3 eV": 13, "5 eV": 7.6}, "plasmonic_quality_−ε1/ε2_at_633_nm": 0.28, "colour_CIELAB": {"L*": 83, "a*": 0, "b*": 1, "C*": 1}, "sunlight_absorbed_by_an_opaque_piece_percent": 35, "daylight_through_a_10_nm_film_percent": 18, "width_of_hyperbolic_range_eV": 0.0, "absorption_of_a_small_sphere_in_water_um2_per_um3": {"400 to 700 nm": 14, "700 to 1350 nm": 3.5}, "mean_interband_ε2_from_800_to_2500_nm": 58}, "ground_state": {"method": "r²SCAN", "program": "dft", "energy_above_hull_meV_per_atom": 8, "magnetic_order": "ferrimagnetic"}, "notes_on_the_results": {"notes": ["The free electrons' plasma energy is 2.67 eV (2.6 across c and 2.8 along c). The plasmon is given for light polarised along c, where the crystal conducts best. That polarisation's ε₁ first rises through zero at 0.47 eV, but with an ε₂ of 86 that is too damped to count as a plasmon. The lowest zero that is sharp, or has little loss, is the plasmon at 13.96 eV.", "For light polarised along c, the ε₂ of the transitions between bands is already over 1 at 0.3 eV, the lowest energy that is looked at, so no onset is given. A clear window, in which it stays under 1 just above the plasmon, is looked for only where the plasmon lies under 5 eV.", "At 633 nm, depending on the polarisation, the reflectance runs from 63 to 66%, a contrast of 3 points.", "The absorption of a small sphere of it in water has no strong, clear peak between 0.5 and 5 eV, but rises to 70 μm² per μm³ by 5 eV. The sphere's plasmon needs ε₁ near −3.5 and a small ε₂.", "From 0.90 eV to 1.29 eV, ε₁ is negative for one polarisation and positive for another, and that is the widest of several such stretches. But to count as hyperbolic it has to be larger in size than ε₂ in both, and no such range is 0.05 eV wide. Within that stretch it comes nearest at 1.13 eV, where ε is −2.2 + 51i across c and −3.9 + 48i along c.", "The remaining notes are on the crystal's structure and ground state.", "In its magnetic order, a distortion strains the crystal by up to 0.6% and shifts atoms by up to 0.05 Å, which is averaged out in the structure that is given."]}, "run_times": {"this_property": ["r²SCAN single point with independent-particle optics (12 atoms, 360 k-points, 159 empty bands, spin-polarised): 1.9 h on 16 vCPUs (AMD EPYC)."]}}